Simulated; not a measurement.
{"formula": "Cu2HgSiSe2S2", "space_group": "C2", "property": "piezoelectric response", "method": {"name": "r²SCAN, from the Berry phases and stresses of strained cells, the Born charges and the vibrations at Γ, at 0 K", "program": "dft", "known_error": "In our tests of r²SCAN on three crystals like wurtzite, d₃₃ was 2 to 20% from the measured one, and a soft crystal's coefficients, or those whose electrons' and atoms' parts largely cancel, can be much further off."}, "notes": ["The coefficients are the independent ones of one domain, in Voigt's notation, with x along a and y in the plane of a and b. e is for a held strain, and d for a free crystal.", "The values leave out spin–orbit coupling.", "The remaining notes are on the crystal's structure and ground state.", "r²SCAN puts Cu's and Ag's filled d levels too high, so such a compound's gap is typically 0.6 to 1.1 eV too narrow, and can close."], "values": {"largest_longitudinal_e_C_per_m2": 0.43, "largest_longitudinal_d_pC_per_N": 5.3, "largest_shear_d_pC_per_N": 13.5, "size_of_hydrostatic_d_pC_per_N": 0.9, "largest_longitudinal_g_mV_m_per_N": 40.3, "largest_thickness_coupling_k2_percent": 1.1, "largest_shear_thickness_coupling_k2_percent": 4.3, "largest_clamped_film_e31f_C_per_m2": 0.52, "largest_harvesting_figure_GPa": 2.1, "e_C_per_m2": {"e14": 0.08, "e16": 0.19, "e21": 0.45, "e22": 0.08, "e23": -0.29, "e25": -0.28, "e34": -0.19, "e36": -0.42}, "d_pC_per_N": {"d14": 2.1, "d16": 5.1, "d21": 5.0, "d22": 0.8, "d23": -4.8, "d25": -8.1, "d34": -5.1, "d36": -11.1}, "elastic_constants_GPa": {"C11": 108, "C12": 61.8, "C13": 47.6, "C22": 98.7, "C23": 62.5, "C33": 107, "C44": 39.9, "C55": 23.5, "C66": 38.4, "C15": -11.7, "C25": -0.2, "C35": 6.6, "C46": -1.6}}, "structure": {"cell": {"a": 11.9, "b": 5.605, "c": 5.613, "beta": 117.3}, "sites": [["Cu", "4c", 0.2502, 0, 0.2799], ["Hg", "2a", 0, 0.506, 0], ["Si", "2b", 0, 0.0208, 0.5], ["Se", "4c", 0.1362, 0.79, 0.8533], ["S", "4c", 0.1277, 0.2273, 0.4072]], "relaxed_in": "r²SCAN", "starting_structure": "a calculated one from the Open Quantum Materials Database"}, "ground_state": {"method": "r²SCAN", "program": "dft", "energy_above_hull_meV_per_atom": 21, "magnetic_order": "none"}, "notes_on_the_results": {"notes": ["The longitudinal e is largest in size along (x, y, z) = (−0.75, 0.60, 0.27), at +0.43 C/m². Of that, −0.79 comes from the electrons with the atoms held, and +1.22 from the atoms' shifts.", "A plate's most nearly longitudinal thickness vibration has a coupling k² of up to 1.1%, with the plate's normal along (x, y, z) = (−0.76, 0.60, 0.26). Along it, the static permittivity with the cell held is 14.4, and the stiffness against stretching is 126 GPa. A shear thickness vibration's k² is up to 4.3%, with the normal along (x, y, z) = (−0.29, 0.70, 0.65). Its motion is along (x, y, z) = (0.91, −0.01, 0.41), with an e of 0.48 C/m² in size and a stiffness at zero field of 36.9 GPa. The static permittivity along that normal is 15.9.", "In a film that its substrate holds in the plane, the transverse coefficient e₃₁,f, which is the charge on its faces for a stretch in the plane, is up to 0.52 C/m² in size, with the film's normal along (x, y, z) = (0.36, 0.53, 0.77). With that normal, e₃₁,f is +0.52 C/m² for a stretch along (x, y, z) = (0.87, −0.50, −0.06), against +0.21 for one across that. Of the +0.52, −0.64 comes from the electrons with the atoms held, and +1.16 from the atoms' shifts. The harvesting figure e₃₁,f²/ε is up to 2.1 GPa, with the normal along (x, y, z) = (0.38, 0.52, 0.76), where the film's relative permittivity is 14.4.", "In size, the largest longitudinal d is 5.3 pC/N, along (x, y, z) = (−0.75, 0.59, 0.28). The largest voltage coefficient g of a plate with electrodes on its faces, which is d over the free crystal's permittivity, both along its normal, is 40.3 mV m/N, along (x, y, z) = (−0.79, 0.57, 0.24). The largest shear coefficient of any cut is 13.5 pC/N in size, with the field along (x, y, z) = (−0.41, 0.00, 0.91), and the shear in the plane normal to the field. The hydrostatic coefficient, which is the polarisation that an equal pressure on all sides gives, is 0.9 pC/N in size. For a field along the polar axis, in whichever sense gives the larger result, the least of the three principal strain coefficients is −6.3 pC/N."]}, "run_times": {"this_property": ["r²SCAN DFPT Γ-point phonons, permittivity and Born charges with their ground state (8 atoms, 240 k-points, further k-points of its own for the field's response): 2.7 min on 16 vCPUs (AMD EPYC).", "r²SCAN single point with Berry-phase polarisation, 9 runs (8 atoms, 8×8×8 k-mesh): 41 to 73 s each on 16 vCPUs, summing to 7.9 min.", "Together these used 2.8 vCPU-hours."]}}